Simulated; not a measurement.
{"formula": "Sc2(SeO3)3", "space_group": "P6_3/m", "property": "lattice thermal conductivity", "of": {"temperature_K": 600}, "method": {"name": "the phonons' Boltzmann equation with three-phonon, four-phonon and isotope scattering, and wave-like tunnelling between branches, on forces from r²SCAN", "program": "The DFT code, phono3py 4.13 and FourPhonon 1.3, with our own scripts for the force constants", "known_error": "In our tests near 300 K, some in PBEsol, crystals that were too anharmonic for this method or had imaginary modes came out at 0.3 to 4 times the measured value."}, "notes": ["An element's sites are numbered in the order in which the structure lists them.", "Wavevectors q are in the reciprocal axes of the conventional cell.", "The remaining notes are on the crystal's structure and ground state.", "The gap in r²SCAN is typically 20 to 30% too narrow, by our tests."], "caution": "Some of these results are doubtful; see the notes after them.", "values": {"conductivity_W_per_m_K": null}, "structure": {"cell": {"a": 8.187, "c": 7.671}, "sites": [["Sc", "4f", "1/3", "2/3", 0.0449], ["Se", "6h", 0.3018, 0.0319, 0.25], ["O", "6h", 0.1275, 0.509, 0.25], ["O", "12i", 0.1678, 0.7489, 0.5783]], "relaxed_in": "r²SCAN", "starting_structure": "a measured one from the Crystallography Open Database"}, "ground_state": {"method": "r²SCAN", "program": "dft", "energy_above_hull_meV_per_atom": 0, "magnetic_order": "none"}, "notes_on_the_results": {"notes": ["The conductivity isn't settled, since the calculation gives its phonons a mean width of 11.8% of their frequencies, which is too wide for the method, whose limit is 8%. That width may be the method's error, since the crystal has stiff bonds, with phonons up to 945 cm⁻¹, and where such bonds swing, as in a molecular ion, this method can overstate four-phonon scattering. Without four-phonon scattering, whose calculated rates are unsure once they are so high, the mean width would be 5.4%. The fitted force constants give no imaginary phonon.", "The solution itself came to 0.94 W/(m K), as a mean over directions. That and the figures below may be far off, and count as no values. In our tests, crystals that were too anharmonic mostly came out at 0.4 to 0.9 times their measured conductivities, but CuI at 4 times. The force constants were fitted to the forces in 50 randomly displaced supercells, with Born charges found by perturbation theory with r²SCAN.", "By direction, the solution came to 0.71 W/(m K) in the plane of a and b, and 1.41 along c.", "The heat capacity is 2.39 MJ/(m³ K). In displacements as large as classical thermal motion's, the cubic forces are 22% of the harmonic ones. The strongest bonds set that figure, which says little of a loosely held atom. Over all the modes, most of which carry little heat, the phonons' widths are on average 11.8% of their frequencies, and would be 5.4% without four-phonon scattering. Four-phonon collisions make 46% of the scattering of those that carry the heat.", "Half of the heat is carried by phonons below 39 cm⁻¹, and nine tenths below 455, in a spectrum that reaches 945 and whose widest gap runs from 506 to 660. Half is carried by free paths of over 1.9 nm, in modes that hold 1.1% of the heat capacity. Half is carried by phonons that are faster than 2.0 km/s, and half by those that live longer than 1.2 ps. These medians follow whichever modes still carry the heat, so more scattering can raise them.", "By frequency, in steps of 100 cm⁻¹ from zero, the shares of the heat are 66, 17, 2, 3, 4, 0, 1 and 4%, with 2% above 800. By branch, counted from the lowest at each wavevector, the first 6 carry 10, 22, 25, 1, 3 and 1%, and the other 78 together 39%.", "These are the 8 modes with the largest shares of the heat on this mesh of 175 wavevectors, each with its number of equivalent wavevectors, its frequency, speed and lifetime, and their joint share: branch 3 at q = (1/5, 0, 1/7), ×12, 39 cm⁻¹, 4.0 km/s, 2.0 ps, 9.2%; branch 2 at q = (1/5, 0, 1/7), ×12, 25 cm⁻¹, 2.1 km/s, 6.0 ps, 7.5%; branch 3 at q = (0, 0, 1/7), ×2, 31 cm⁻¹, 5.0 km/s, 7.7 ps, 7.3%; branch 2 at q = (1/5, 0, 0), ×6, 18 cm⁻¹, 1.8 km/s, 8.8 ps, 5.3%; branch 3 at q = (1/5, 0, 0), ×6, 26 cm⁻¹, 2.5 km/s, 4.5 ps, 5.0%; branch 1 at q = (1/5, 0, 0), ×6, 14 cm⁻¹, 1.3 km/s, 14 ps, 4.5%; branch 2 at q = (1/5, 1/5, 1/7), ×12, 36 cm⁻¹, 1.8 km/s, 3.5 ps, 2.7%; branch 5 at q = (1/5, 0, 2/7), ×12, 65 cm⁻¹, 3.4 km/s, 0.57 ps, 1.5%. The modes nearest Γ also stand for the longer waves that the mesh misses, so their shares, and those of the lowest frequencies, depend on the mesh. The four-phonon rates are sampled at random, so the lifetime and share of a mode that is scattered mostly that way can be far off.", "It would be 55% higher without four-phonon scattering, the same with one isotope of each element, and 1% higher by relaxation times. Tunnelling between modes gives 63% of it, or 0.59 W/(m K), which is left out of the shares of the heat above. Our own correction for the longest sound waves, which phono3py's mesh samples poorly, gives 6% of the conductivity. In grains of 100 nm, whose walls scatter every phonon, it is 0.92 W/(m K), or 98% as much. Of the heat in those grains, tunnelling aside, half is carried below 44 cm⁻¹ and nine tenths below 468, and the lowest three branches carry 53%. With the bulk crystal's tunnelling, the conductivity within such a grain is 0.69 W/(m K) along a, 0.69 along b and 1.37 along c. Tunnelling isn't calculated again for the mean values without four-phonon scattering, with one isotope of each element and in grains, but is held at 0.59 W/(m K).", "By the fitted force constants, the lowest optical mode at Γ is 64 cm⁻¹, with 66% of its kinetic energy on O (59% on O2), 19% on Se and 15% on Sc; and the lowest mode of the waves that double the cell, at M, is 25 cm⁻¹, moving the atoms mostly perpendicular to c, with 49% of its kinetic energy on Se, 31% on O (21% on O2) and 21% on Sc. Under 40 cm⁻¹ the fit can be off by tens of cm⁻¹, and can hide a weak instability.", "At 600 K its phonons are strongly damped. Heat then also shifts their frequencies, which is left out, and can change the value by a third or more. The widths and the four-phonon share may be too high, and the conductivity too low, since the crystal has stiff bonds, with phonons up to 945 cm⁻¹, and where such bonds swing, as in a molecular ion, this method can overstate four-phonon scattering.", "A separate calculation of its harmonic spectrum, by frozen waves, found no imaginary mode at its own wavevectors."]}, "run_times": {"this_property": ["Drawing of randomly displaced supercells: 2 s on 4 vCPUs (AMD EPYC).", "r²SCAN single point, 52 runs: from 13 s (112 atoms, 2 k-points) to 60 s (140 atoms, 2×2×2 k-mesh) on 16 vCPUs (AMD EPYC), summing to 21 min.", "r²SCAN single point, 2 runs (84 atoms, 2 k-points): 40 to 46 s each on 4 vCPUs (AMD EPYC).", "r²SCAN DFPT permittivity and Born charges with their ground state (28 atoms, 3×3×3 k-mesh, further k-points of its own for the field's response): 21 s on 16 vCPUs (AMD EPYC).", "phono3py and FourPhonon, phonon Boltzmann transport with three-phonon scattering and randomly sampled four-phonon processes, after a fit of force constants to given forces (28 atoms, 175 three-phonon q-points): 3.1 min on 16 vCPUs (AMD EPYC).", "Together these used 6.7 vCPU-hours."]}}